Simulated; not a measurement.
{"formula": "KNa2TlI4", "space_group": "P2/m", "property": "orbital make-up of the electronic states", "method": {"name": "r²SCAN+rVV10, with Löwdin's projections of the states", "program": "our DFT code", "known_error": "In our tests on 61 crystals, our DFT code and VASP agreed within 0.05 eV on a centre and 1 point on a share nine times in ten, but another choice of orbitals often changes a share by 10 to 60% of itself, and typically moves a centre by 0.1 eV, or by 0.3 for an early metal's d and 0.7 for a metal's p."}, "notes": ["Our DFT code projects the states on free atoms' orbitals, made orthogonal by Löwdin's method, and our own script averages over energy, so counts and shares are approximate.", "A shell's centre is the mean energy of the middle 80% of its filled states, over all its element's atoms, and its marks are the means around their 10% and 90% points. Its count includes its share of the bonds, so a formally empty shell has one too.", "Energies are from the valence-band top, and states are counted down to −17 eV. A shell may have gaps between its marks, so its centre is a mean and needn't be a level. Weight in a distant band can pull a mark far out, and the centre too.", "The shares of the highest filled and the lowest empty state are means over any states that are degenerate with them. Those within 0.3 eV can differ, since a flatter band nearby can outweigh that state.", "The rest of the states lies in shells that aren't named, such as most elements' outer s, or in no orbital, as between the atoms. Most metals' empty p shells aren't projected on, so their neighbours' counts and shares take in part of that weight.", "These states are calculated without spin–orbit coupling, which would split I 5p and Tl 6p.", "The remaining notes are on the crystal's structure and ground state.", "Without spin–orbit coupling, the gap in r²SCAN+rVV10 of a halide of Tl or Pb is typically about 10% too narrow.", "With spin–orbit coupling a gap in r²SCAN+rVV10 is usually too narrow, so it needn't be nearer the real one than the gap without."], "structure": {"cell": {"a": 8.118, "b": 4.686, "c": 8.334, "beta": 108.95}, "sites": [["K", "1a", 0, 0, 0], ["Na", "1f", 0, 0.5, 0.5], ["Na", "1g", 0.5, 0, 0.5], ["Tl", "1e", 0.5, 0.5, 0], ["I", "2m", 0.2408, 0, 0.7239], ["I", "2n", 0.258, 0.5, 0.2753]], "relaxed_in": "r²SCAN+rVV10", "starting_structure": "a calculated one from the Alexandria database"}, "values": {"filled_shells": {"K 3p": {"electrons_per_atom": 6.0, "centre_eV": -13.0, "lower_mark_eV": -13.1, "upper_mark_eV": -12.9}, "Tl 6s": {"electrons_per_atom": 2.0, "centre_eV": -3.87, "lower_mark_eV": -4.7, "upper_mark_eV": -0.3}, "Tl 6p": {"electrons_per_atom": 1.0, "centre_eV": null, "lower_mark_eV": null, "upper_mark_eV": -1.2}, "I 5p": {"electrons_per_atom": 5.6, "centre_eV": -1.38, "lower_mark_eV": -2.3, "upper_mark_eV": -0.7}}, "shares_within_0.3_eV_of_the_valence_band_top_percent": {"I 5p": 77, "Tl 6s": 21, "the rest": 1}, "shares_within_0.3_eV_of_the_conduction_band_bottom_percent": {"Tl 6p": 67, "I 5p": 9, "the rest": 24}, "shares_of_the_highest_filled_state_percent": {"I 5p": 77, "Tl 6s": 22, "the rest": 1}, "shares_of_the_lowest_empty_state_percent": {"Tl 6p": 71, "I 5p": 12, "the rest": 17}}, "ground_state": {"method": "r²SCAN+rVV10", "program": "our DFT code", "energy_above_hull_meV_per_atom": 14, "magnetic_order": "none"}, "notes_on_the_results": {"notes": ["Part of Tl 6p lies far down, among the s bands, which pull its lower mark down to −11.5 eV, and can pull its centre too, which comes out at −3.19 eV, so neither is given as a value.", "The highest energy at which K 3p holds most of the states is −12.92 eV, and the next band begins 1.05 eV above that."]}, "run_times": {"this_property": ["Our DFT code, r²SCAN+rVV10 single point with density of states (8 atoms, 96 k-points, 672-point k-mesh for the density of states): 28 s on 16 vCPUs (Intel Xeon)."]}}